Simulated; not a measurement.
{"formula": "CuAg2Au6", "space_group": "C2/m", "property": "orbital make-up of the electronic states", "method": {"name": "r²SCAN, with Löwdin's projections of the states", "program": "our DFT code", "known_error": "In our tests on 61 crystals, our DFT code and VASP agreed within 0.05 eV on a centre and 1 point on a share nine times in ten, but another choice of orbitals often changes a share by 10 to 60% of itself, and typically moves a centre by 0.1 eV, or by 0.3 for an early metal's d and 0.7 for a metal's p."}, "notes": ["Our DFT code projects the states on free atoms' orbitals, made orthogonal by Löwdin's method, and our own script averages over energy, so counts and shares are approximate.", "A shell's centre is the mean energy of the middle 80% of its filled states, over all its element's atoms, and its marks are the means around their 10% and 90% points. Its count includes its share of the bonds, so a formally empty shell has one too.", "Energies are from the Fermi level, and states are counted down to −12 eV. A shell may have gaps between its marks, so its centre is a mean and needn't be a level. Weight in a distant band can pull a mark far out, and the centre too.", "Densities of states are of both spins, and are converged to about 5%, except beside narrow peaks and in dips. Those at the Fermi level are averaged over about 0.1 eV, so beside a steep edge they take in its tail.", "These states are calculated without spin–orbit coupling, which would split Au 5d."], "caution": "Some of these results are doubtful; see the notes after them.", "structure": {"cell": {"a": 9.095, "b": 4.099, "c": 8.623, "beta": 109.24}, "sites": [["Cu", "2a", 0, 0, 0], ["Ag", "4i", 0.333, 0, 0.4458], ["Au", "4i", 0.0041, 0, 0.6734], ["Au", "4i", 0.3259, 0, 0.1087], ["Au", "4i", 0.3444, 0, 0.7863]], "relaxed_in": "r²SCAN", "starting_structure": "a calculated one from the Alexandria database"}, "values": {"filled_shells": {"Cu 3d": {"electrons_per_atom": 9.8, "centre_eV": -2.3, "lower_mark_eV": -4.0, "upper_mark_eV": -1.8}, "Ag 4d": {"electrons_per_atom": 9.9, "centre_eV": -4.64, "lower_mark_eV": -6.3, "upper_mark_eV": -3.0}, "Au 5d": {"electrons_per_atom": 9.8, "centre_eV": -4.4, "lower_mark_eV": -6.4, "upper_mark_eV": -2.4}}, "states_at_the_fermi_level_per_eV_per_atom": 0.26, "mean_states_per_eV_per_atom_in_ranges_from_the_fermi_level": {"−1.5 to 0 eV": 0.27, "−0.3 to 0 eV": 0.26, "0 to 0.3 eV": 0.27, "0 to 1.5 eV": 0.26}, "shares_at_the_fermi_level_percent": {"Au 5d": 19, "Cu 3d": 4, "Ag 4d": 4, "the rest": 72}, "states_at_the_fermi_level_per_eV_per_atom_of_its_element": {"Cu 3d": 0.1, "Ag 4d": 0.047, "Au 5d": 0.074}}, "ground_state": {"method": "r²SCAN", "program": "our DFT code", "energy_above_hull_meV_per_atom": 18, "magnetic_order": "none"}, "notes_on_the_results": {"notes": ["Within 1.5 eV of the Fermi level the density of states, per eV and atom and averaged over about 0.1 eV, is highest (0.32) at the lower end of that range. Within 1.5 eV of the Fermi level it is lowest (0.24) at +0.90 eV.", "The rest of the states lies in shells that aren't named, such as most elements' outer s, or in no orbital, as between the atoms. At the Fermi level it is so large that the named shells are a poor description. Most metals' empty p shells aren't projected on, so their neighbours' counts and shares take in part of that weight."]}, "run_times": {"this_property": ["Our DFT code, r²SCAN single point with density of states (9 atoms, 10×10×10 k-mesh, 18×18×18 k-mesh for the density of states): 65 s on 16 vCPUs (AMD EPYC)."]}}